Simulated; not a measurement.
{"formula": "SmZrF7", "space_group": "P2_1", "property": "electric field gradients and quadrupole couplings", "method": {"name": "r²SCAN", "program": "our DFT code", "known_error": "In our tests on 74 crystals, 83 quadrupole couplings of various elements lay typically 10% from the measured ones, and within 25% four times in five, though small ones can be far off."}, "notes": ["The gradients are for atoms at rest. Vzz is the tensor's principal value of largest size. A coupling is the size of eQVzz/h, for the isotope's tabulated quadrupole moment Q (Stone, IAEA, INDC(NDS)-0833, 2021). A site's number counts its element's sites in the structure's order.", "Any hyperfine field from the 4f moments of Sm is left out.", "The remaining notes are on the crystal's structure and ground state.", "Sm is calculated as trivalent, with its 4f electrons held in the core, so their moment and levels are left out. Its PAW file is pslibrary's, regenerated with an added f projector that was set by agreement with VASP.", "Sm's empty 4f level may really lie below the conduction band, and narrow the gap.", "The gap in r²SCAN is usually too narrow, unless a real 4f level lies inside it."], "caution": "Some of these results are doubtful; see the notes after them.", "values": {"sites": {"Sm": {"Vzz_1e21_V_per_m2": null}, "Zr": {"Vzz_1e21_V_per_m2": 1.87, "asymmetry": 0.77, "Vzz_axis": "towards a neighbouring F", "isotope": "91Zr", "quadrupole_coupling_size_MHz": 7.94, "highest_NQR_line_MHz": 2.18}, "F1": {"Vzz_1e21_V_per_m2": 4.79, "asymmetry": 0.41}, "F2": {"Vzz_1e21_V_per_m2": 4.54, "asymmetry": 0.69}, "F3": {"Vzz_1e21_V_per_m2": 5.11, "asymmetry": 0.25}, "F4": {"Vzz_1e21_V_per_m2": 5.2, "asymmetry": 0.06}, "F5": {"Vzz_1e21_V_per_m2": 4.5, "asymmetry": 0.15}, "F6": {"Vzz_1e21_V_per_m2": 5.18, "asymmetry": 0.12}, "F7": {"Vzz_1e21_V_per_m2": 5.27, "asymmetry": 0.22}}}, "structure": {"cell": {"a": 6.164, "b": 5.81, "c": 8.331, "beta": 102.7}, "sites": [["Sm", "2a", 0.155, 0, 0.1873], ["Zr", "2a", 0.3128, 0.9908, 0.7249], ["F", "2a", 0.0666, 0.2231, 0.711], ["F", "2a", 0.0526, 0.3098, 0.0247], ["F", "2a", 0.1014, 0.7215, 0.7088], ["F", "2a", 0.2637, -0.0015, 0.4786], ["F", "2a", 0.3579, 0.9856, 0.9715], ["F", "2a", 0.4484, 0.2519, 0.2676], ["F", "2a", 0.4418, 0.728, 0.2551]], "relaxed_in": "r²SCAN", "starting_structure": "a measured one from the Crystallography Open Database"}, "ground_state": {"method": "r²SCAN", "program": "our DFT code", "energy_above_hull_meV_per_atom": 27, "magnetic_order_without_4f_moments": "none"}, "notes_on_the_results": {"notes": ["In 10²¹ V/m², Vzz comes out as +7.36 (asymmetry 0.84) at Sm. That isn't given as a value, since the 4f electrons are frozen as a round shell, which leaves out their own gradient.", "Where the asymmetry is near 1, Vzz's sign and axis say little.", "The remaining notes are on the crystal's structure and ground state.", "Another structure of this formula, one from the Materials Project in space group P2_1/c, lies 5 meV per atom below the crystal."]}, "run_times": {"this_property": ["Our DFT code, r²SCAN single point with electric field gradients (18 atoms, 150 k-points): 14 s on 16 vCPUs (AMD EPYC)."]}}